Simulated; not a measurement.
{"series": "A molecule parts over two of the surface's atoms (the etchant: X₂; the proton's relay: none; the surface: bare In₀.₅Ga₀.₅As(110); the earlier steps: 1 × X₂ on one In; the atoms to which its halves are drawn: In and As)", "what_changes": "the halogen X", "about": "These values are gathered from the members' own records, and the series may have further members that aren't given here. A pair of members is compared in the methods that have both. The methods disagree on it if two put it in opposite orders, each by more than any stated margin, and it's otherwise too close to tell if one is within that margin. Signs are counted likewise. A percentage is null where the mean size is within the margin. Agreement between methods doesn't show that they're right.", "quantities": [{"quantity": "the reaction energy, in eV", "methods_and_checks": ["Plane-wave PAW DFT on slabs in VASP 6.6.1, with no zero-point terms. A learned potential proposed the structures, r²SCAN+rVV10 converged them, and any other method is a single point on those. This sort of step hasn't been checked against measurements. Where 17 saddles from the same search were set against experiments, mostly for small molecules on silicon and metals, r²SCAN+rVV10's energy from the gas was off by 0.38 eV on average (70% of their mean size), and too low in 16. These checks, and any counts of repeated searches, are from calculations in our DFT code, another code. The quickest 26 of 28 steps that were searched afresh in both codes had the same sort of outcome, though in one a search found only a part of the path. Their r²SCAN+rVV10 barriers and other energies differed by a mean 0.018 eV (under 2%), and by at most 0.05 eV but for two reaction energies (0.13 and 0.28 eV), whose searches probably found different products. The other 2 weren't compared. RPBE has no dispersion term, so can put a state that dispersion binds, as it does a large adsorbed molecule, far too high. The methods' agreement is therefore also counted without it."], "members": [{"member": "Cl", "note": "Its own record lists a doubt. On its path the gas has already split at other atoms by the path's start, at -2.78 eV in r²SCAN+rVV10, and the way on to the named cation is uphill. In its path's product the new halogen also bridges to a second cation, In53. Its path ends as *InCl–Cl + Cl (on 1 As), where Cl63 is shared with In53.", "r²SCAN+rVV10": -2.48, "HSE06-D3(BJ)": -2.33, "rev-vdW-DF2": -2.32, "RPBE": -1.65}, {"member": "Br", "note": "Its own record lists a doubt. On its path the gas has already split at other atoms by the path's start, at -2.32 eV in r²SCAN+rVV10, and the way on to the named cation is uphill. In its path's product the new halogen also bridges to a second cation, In53. Its path ends as *InBr–Br + Br (on 1 As), where Br63 is shared with In53.", "r²SCAN+rVV10": -1.97, "HSE06-D3(BJ)": -1.97, "rev-vdW-DF2": -1.88, "RPBE": -1.1}], "agreement": {"margin": 0.03, "all methods but RPBE": {"on_each_member's_sign": {"agree": 2, "disagree": 0}, "on_each_pair's_order": {"agree": 1, "disagree": 0}}, "all methods": {"on_each_member's_sign": {"agree": 2, "disagree": 0}, "on_each_pair's_order": {"agree": 1, "disagree": 0}}, "HSE06-D3(BJ) against r²SCAN+rVV10": {"on_each_member's_sign": {"agree": 2, "disagree": 0}, "on_each_pair's_order": {"agree": 1, "disagree": 0}, "mean_difference": 0.075, "mean_absolute_difference_as_percent_of_the_mean_size": 3.4, "mean_absolute_difference_in_changes_between_members_as_percent_of_their_mean_size": 29.4}, "rev-vdW-DF2 against r²SCAN+rVV10": {"on_each_member's_sign": {"agree": 2, "disagree": 0}, "on_each_pair's_order": {"agree": 1, "disagree": 0}, "mean_difference": 0.125, "mean_absolute_difference_as_percent_of_the_mean_size": 5.6, "mean_absolute_difference_in_changes_between_members_as_percent_of_their_mean_size": 13.7}, "RPBE against r²SCAN+rVV10": {"on_each_member's_sign": {"agree": 2, "disagree": 0}, "on_each_pair's_order": {"agree": 1, "disagree": 0}, "mean_difference": 0.85, "mean_absolute_difference_as_percent_of_the_mean_size": 38.2, "mean_absolute_difference_in_changes_between_members_as_percent_of_their_mean_size": 7.8}}}]}